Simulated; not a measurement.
{"formula": "Mg3ZnO4", "space_group": "P4/mmm", "property": "band gap", "method": {"name": "HSE06, without phonons or spin–orbit coupling, but for the values that name the coupling", "program": "dft"}, "structure": {"cell": {"a": 2.986, "c": 8.44}, "sites": [["Mg", "1a", 0, 0, 0], ["Mg", "2h", 0.5, 0.5, 0.2505], ["Zn", "1b", 0, 0, 0.5], ["O", "1c", 0.5, 0.5, 0], ["O", "1d", 0.5, 0.5, 0.5], ["O", "2g", 0, 0, 0.2476]], "relaxed_in": "r²SCAN", "starting_structure": "a calculated one from the Alexandria database"}, "values": {"band_gap_eV": 4.53, "gap_type": "indirect", "valence_top_at": "X", "conduction_bottom_at": "Γ", "least_direct_gap_eV": 5.38, "least_direct_gap_at": "Γ", "band_gap_with_spin_orbit_eV": 4.53}, "ground_state": {"method": "r²SCAN", "program": "dft", "energy_above_hull_meV_per_atom": 24, "band_gap_eV": 3.37, "magnetic_order": "none"}, "notes_on_the_results": {"notes": ["Spin–orbit coupling doesn't change the gap in r²SCAN on this structure, and so is taken not to change HSE06's."], "on_the_method": {"known_error": "In our tests on crystals other than halides to which it gave 4 to 6 eV, HSE06 missed 14 measured band gaps by 0.4 eV on average, nearly always too narrow, and 28 edges of absorption by as much, either way."}}, "run_times": {"this_property": ["HSE06 single point with band energies (8 atoms, 147 k-points, bands at 3 k-points): 40 s on 16 vCPUs (Intel Xeon).", "r²SCAN+SOC single point with band energies (8 atoms, 128 k-points, with a search for the band edges): 45 s on 16 vCPUs (AMD EPYC).", "Together these used 23 vCPU-minutes.", "Of these, the runs added for a study of the band edges with spin–orbit coupling used 12 vCPU-minutes."]}}